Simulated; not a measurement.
{"formula": "Cu2CdSnSeS3", "space_group": "Cm", "property": "Seebeck coefficient against doping and temperature", "of": {"carriers": "electrons"}, "method": {"name": "Boltzmann equation at a constant relaxation time, on HSE06's bands with spin–orbit coupling, as our own script fitted them to its levels and r²SCAN's", "program": "The DFT code and BoltzTraP2 26.3.1", "known_error": "In our tests on 16 doped crystals with gaps under 1 eV in r²SCAN, it missed 66 measured coefficients by 20 μV/K in the median, and nine in ten by under 70."}, "notes": ["BoltzTraP2 interpolated the bands from 536 k-points that symmetry leaves distinct, and misses further points near the edges by about 2 meV.", "Each mass is that of one parabolic band with as many electrons and the same conductivity or Seebeck coefficient.", "The values without an axis are for grains of all orientations side by side. In so low a symmetry the axes are the conductivity's principal ones, which are found anew at each doping and temperature.", "While one sign of carrier conducts, the coefficient depends on how the relaxation time changes with energy, and not on its length. The second set of values has scattering in proportion to the density of states, which in doped crystals missed measurements by more, nearly always falling short, and sometimes had the wrong sign.", "Doping only moves the Fermi level in the static crystal's bands, which is crude at 10²¹ per cm³. Phonon drag and polarons are left out, and whether the crystal can be so doped or so heated isn't calculated.", "The remaining notes are on the crystal's structure and ground state.", "r²SCAN puts Cu's and Ag's filled d levels too high, so such a compound's gap is typically 0.6 to 1.1 eV too narrow, and can close."], "caution": "Some of these results are doubtful; see the notes after them.", "structure": {"cell": {"a": 7.983, "b": 7.986, "c": 6.79, "beta": 125.66}, "sites": [["Cu", "4b", 0, 0.2354, 0], ["Cd", "2a", 0.4931, 0, 0.4782], ["Sn", "2a", 0.9869, 0, 0.4844], ["Se", "2a", 0.3792, 0, 0.773], ["S", "2a", 0.8859, 0, 0.7622], ["S", "4b", 0.3524, 0.2596, 0.2079]], "relaxed_in": "r²SCAN", "starting_structure": "a calculated one from the Open Quantum Materials Database"}, "values": {"net_doping_per_cm3": [1e+18, 1e+19, 1e+20, 1e+21], "seebeck_coefficient_microvolt_per_K": {"300 K": [-239, -88, -26, null], "600 K": [-334, -157, -53, null], "900 K": [-392, -209, -83, null]}, "seebeck_coefficient_with_scattering_by_density_of_states_microvolt_per_K": {"300 K": [-186, -48, -3, null], "600 K": [-271, -99, -7, null], "900 K": [-325, -141, -15, null]}, "seebeck_coefficient_by_axis_microvolt_per_K": {"best conducting": {"300 K": [-239, -88, -26, null], "600 K": [-334, -156, -52, null], "900 K": [-391, -208, -81, null]}, "second": {"300 K": [-239, -89, -26, null], "600 K": [-335, -158, -52, null], "900 K": [-393, -210, -85, null]}, "third": {"300 K": [-241, -88, -26, null], "600 K": [-334, -157, -53, null], "900 K": [-392, -210, -83, null]}}, "conductivity_over_relaxation_time_1e18_per_ohm_m_s": {"300 K": [0.19, 1.7, 11, null], "600 K": [0.17, 1.5, 11, null], "900 K": [0.15, 1.4, 10, null]}, "conductivity_over_relaxation_time_by_axis_1e18_per_ohm_m_s": {"best conducting": {"300 K": [0.21, 1.8, 12, null], "600 K": [0.19, 1.7, 11, null], "900 K": [0.17, 1.5, 11, null]}, "second": {"300 K": [0.18, 1.6, 10, null], "600 K": [0.16, 1.5, 10, null], "900 K": [0.14, 1.3, 9.6, null]}, "third": {"300 K": [0.18, 1.6, 10, null], "600 K": [0.16, 1.5, 10, null], "900 K": [0.14, 1.3, 9.6, null]}}, "undoped_seebeck_coefficient_microvolt_per_K": {"600 K": -529, "900 K": -333}, "undoped_seebeck_coefficient_with_scattering_by_density_of_states_microvolt_per_K": {"600 K": -798, "900 K": -522}, "undoped_seebeck_coefficient_by_axis_microvolt_per_K": {"best conducting": {"600 K": -570, "900 K": -370}, "second": {"600 K": -444, "900 K": -276}, "third": {"600 K": -572, "900 K": -351}}, "undoped_conductivity_over_relaxation_time_1e18_per_ohm_m_s": {"600 K": 0.00038, "900 K": 0.017}, "undoped_conductivity_over_relaxation_time_by_axis_1e18_per_ohm_m_s": {"best conducting": {"600 K": 0.00041, "900 K": 0.018}, "second": {"600 K": 0.00038, "900 K": 0.017}, "third": {"600 K": 0.00035, "900 K": 0.016}}, "undoped_carriers_of_each_sign_per_cm3": {"600 K": 1900000000000000.0, "900 K": 9.2e+16}, "fermi_level_above_the_conduction_band_bottom_eV": {"300 K": [0.0, 0.11, 0.41, null], "600 K": [-0.07, 0.08, 0.39, null], "900 K": [-0.16, 0.04, 0.37, null]}, "conductivity_mass_in_electron_masses": {"300 K": [0.15, 0.17, 0.26, null], "600 K": [0.17, 0.18, 0.27, null], "900 K": [0.19, 0.2, 0.28, null]}, "seebeck_mass_in_electron_masses": {"300 K": [0.13, 0.14, 0.18, null], "600 K": [0.14, 0.15, 0.19, null], "900 K": [0.16, 0.16, 0.21, null]}, "highest_power_factor_over_relaxation_time_1e10_W_per_m_K2_s": {"300 K": 1.4, "600 K": 3.9, "900 K": 7.8}, "doping_at_that_power_factor_per_cm3": {"300 K": 4e+18, "600 K": 1e+19, "900 K": 2e+20}, "seebeck_coefficient_at_that_power_factor_microvolt_per_K": {"300 K": -132, "600 K": -133, "900 K": -71}, "with_a_coefficient_of_at_least_100_microvolt_per_K": {"highest_power_factor_over_relaxation_time_1e10_W_per_m_K2_s": {"900 K": 7.1}, "doping_at_that_power_factor_per_cm3": {"900 K": 3e+19}, "seebeck_coefficient_at_that_power_factor_microvolt_per_K": {"900 K": -129}}, "gap_of_these_bands_eV": 0.97}, "ground_state": {"method": "r²SCAN", "program": "dft", "energy_above_hull_meV_per_atom": 17, "magnetic_order": "none"}, "notes_on_the_results": {"notes": ["The bands are r²SCAN's, corrected by a fit to HSE06's own levels at 40 k-points. Near the edges the fit misses a point that is left out of it by about 8 meV, on average.", "The bands have a gap of 0.97 eV, against a gap of 0.23 eV in r²SCAN with spin–orbit coupling. HSE06 was made self-consistent on a thin k-mesh, which can widen a narrow gap by about 0.05 eV.", "Within 0.3 eV of their bottom, the conduction bands have minima at Γ (one valley).", "The undoped values hang on the gap, and the coefficient above all on the assumption that electrons and holes have the same relaxation time. At 600 and 900 K they hold only for a perfect crystal, since a real one's defects can outnumber so few carriers. At 600 K the coefficient can be tens of μV/K off, since the sums count no state over 18 kT from the Fermi level. At 300 K the gap is too wide for the sums to give them.", "A null Seebeck coefficient at one doping is where the Fermi level would lie over 0.5 eV beyond the gap, which wasn't calculated.", "The highest power factor is sought among the dopings of 10¹⁷ to 10²¹ per cm³ that give the coefficient the carriers' own sign, and leave the Fermi level within 0.5 eV of the gap. At 900 K it is still rising at one of those limits. At 900 K its coefficient is under 100 μV/K in size, so the carriers' own conduction of heat would leave a poor thermoelectric."]}, "run_times": {"this_property": ["r²SCAN+SOC single point with band energies, 9 runs (8 atoms, 5×5×5 k-mesh): from 20 s (bands at 14 k-points) to 48 s (bands at 130 k-points) on 16 vCPUs, summing to 5.2 min.", "Gaussian-process model of a hybrid's correction to the bands, 3 runs: 3 to 4 s each on 4 vCPUs (AMD EPYC), summing to 11 s.", "HSE06+SOC single point with band energies, 2 runs (8 atoms, 3×3×3 k-mesh, light settings): 2.2 min (bands at 12 k-points) and 3.8 min (bands at 18 k-points) on 16 vCPUs (AMD EPYC).", "BoltzTraP2, band interpolation and Boltzmann transport (8 atoms, 10 bands, 536 irreducible k-points): 29 s on 4 vCPUs (AMD EPYC).", "BoltzTraP2, band interpolation and search for valleys (8 atoms, 10 bands, 536 irreducible k-points): 28 s on 4 vCPUs (AMD EPYC).", "Together these used 3.1 vCPU-hours."]}}